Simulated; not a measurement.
{"formula": "SrCu6Ge2", "space_group": "P4/mmm", "property": "band gap", "method": {"name": "HSE06, without phonons or spin–orbit coupling", "program": "dft", "known_error": "In our tests HSE06 closed several narrow gaps, of up to 0.3 eV, and an optical one of 0.75 eV. A zero can also be false where the real crystal has a lower symmetry."}, "values": {"band_gap_eV": 0.0}, "structure": {"cell": {"a": 4.192, "c": 7.885}, "sites": [["Sr", "1a", 0, 0, 0], ["Cu", "1b", 0, 0, 0.5], ["Cu", "1d", 0.5, 0.5, 0.5], ["Cu", "4i", 0, 0.5, 0.3287], ["Ge", "2h", 0.5, 0.5, 0.1684]], "relaxed_in": "r²SCAN", "starting_structure": "a calculated one from the Alexandria database"}, "ground_state": {"method": "r²SCAN", "program": "dft", "energy_above_hull_meV_per_atom": 52, "band_gap_eV": 0.0, "magnetic_order": "none"}, "run_times": {"this_property": ["HSE06 single point with band energies (9 atoms, 128 k-points, bands at 3 k-points): 26 s on 16 vCPUs (AMD EPYC)."]}}